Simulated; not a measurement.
{"formula": "Cu2ScInO4", "space_group": "P-3m1", "property": "orbital make-up of the electronic states", "method": {"name": "r²SCAN, with Löwdin's projections of the states", "program": "our DFT code", "known_error": "In our tests on 61 crystals, our DFT code and VASP agreed within 0.05 eV on a centre and 1 point on a share nine times in ten, but another choice of orbitals often changes a share by 10 to 60% of itself, and typically moves a centre by 0.1 eV, or by 0.3 for an early metal's d and 0.7 for a metal's p."}, "notes": ["Our DFT code projects the states on free atoms' orbitals, made orthogonal by Löwdin's method, and our own script averages over energy, so counts and shares are approximate.", "A shell's centre is the mean energy of the middle 80% of its filled states, over all its element's atoms, and its marks are the means around their 10% and 90% points. Its count includes its share of the bonds, so a formally empty shell has one too.", "What a shell has below the lowest energy that is counted, as in the 2s bands of N, O and F, is left out, so its count can be short.", "Energies are from the valence-band top, and states are counted down to −12 eV, or −17 for In 5s. A shell may have gaps between its marks, so its centre is a mean and needn't be a level. Weight in a distant band can pull a mark far out, and the centre too.", "The shares of the highest filled and the lowest empty state are means over any states that are degenerate with them. Those within 0.3 eV can differ, since a flatter band nearby can outweigh that state.", "The rest of the states lies in shells that aren't named, such as most elements' outer s, or in no orbital, as between the atoms. Most metals' empty p shells aren't projected on, so their neighbours' counts and shares take in part of that weight.", "The d shell of Sc is wide enough to take in part of the neighbours' states, so its weight in the filled states can be too high.", "These states are calculated without spin–orbit coupling, which would split In 5p.", "The remaining notes are on the crystal's structure and ground state.", "r²SCAN binds monovalent Cu in oxides too weakly against divalent Cu and the metal, by about 0.1 eV for each Cu atom in our test against measurement. So it makes Cu₂O unstable against CuO and Cu, though the real one is stable.", "r²SCAN puts Cu's and Ag's filled d levels too high, so such a compound's gap is typically 0.8 to 1.5 eV too narrow, and can close."], "values": {"filled_shells": {"Cu 3d": {"electrons_per_atom": 9.6, "centre_eV": -1.22, "lower_mark_eV": -3.3, "upper_mark_eV": -0.5}, "Sc 3d": {"electrons_per_atom": 1.2, "centre_eV": -4.3, "lower_mark_eV": -5.8, "upper_mark_eV": -1.2}, "In 5s": {"electrons_per_atom": 0.5, "centre_eV": -6.66, "lower_mark_eV": -7.0, "upper_mark_eV": -3.4}, "In 5p": {"electrons_per_atom": 0.7, "centre_eV": -4.88, "lower_mark_eV": -6.5, "upper_mark_eV": -2.2}, "O 2p": {"electrons_per_atom": 5.0, "centre_eV": -4.27, "lower_mark_eV": -6.2, "upper_mark_eV": -2.1}}, "shares_within_0.3_eV_of_the_valence_band_top_percent": {"Cu 3d": 72, "O 2p": 12, "Sc 3d": 1, "the rest": 14}, "shares_within_0.3_eV_of_the_conduction_band_bottom_percent": {"In 5s": 35, "Cu 3d": 18, "O 2p": 9, "In 5p": 2, "Sc 3d": 2, "the rest": 34}, "shares_of_the_highest_filled_state_percent": {"Cu 3d": 71, "O 2p": 15, "Sc 3d": 1, "the rest": 14}, "shares_of_the_lowest_empty_state_percent": {"In 5s": 36, "Cu 3d": 20, "O 2p": 5, "Sc 3d": 3, "the rest": 37}}, "structure": {"cell": {"a": 3.26, "c": 11.46}, "sites": [["Cu", "2d", "1/3", "2/3", 0.2455], ["Sc", "1a", 0, 0, 0], ["In", "1b", 0, 0, 0.5], ["O", "2d", "1/3", "2/3", 0.0871], ["O", "2d", "1/3", "2/3", 0.4056]], "relaxed_in": "r²SCAN", "starting_structure": "a calculated one from the Open Quantum Materials Database"}, "ground_state": {"method": "r²SCAN", "program": "our DFT code", "energy_above_hull_meV_per_atom": 19, "magnetic_order": "none"}, "run_times": {"this_property": ["Our DFT code, r²SCAN single point with density of states (8 atoms, 243 k-points, 2,000-point k-mesh for the density of states): 9 s on 16 vCPUs (AMD EPYC)."]}}